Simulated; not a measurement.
{"formula": "ZrSnO3", "space_group": "R-3", "property": "Seebeck coefficient against doping and temperature", "of": {"carriers": "holes"}, "method": {"name": "Boltzmann equation at a constant relaxation time, on r²SCAN's bands with spin–orbit coupling and without rVV10", "program": "The DFT code and BoltzTraP2 26.3.1", "known_error": "In our only tests with gaps over 1 eV in r²SCAN, on three oxides and TiCoSb, whose gaps reach 2.2 eV, it fell short of all 14 measured coefficients, typically by a third."}, "notes": ["BoltzTraP2 interpolated the bands from 350 k-points that symmetry leaves distinct, and misses further points near the edges by about 1 meV.", "Each mass is that of one parabolic band with as many holes and the same conductivity or Seebeck coefficient.", "The values without an axis are for grains of all orientations side by side.", "While one sign of carrier conducts, the coefficient depends on how the relaxation time changes with energy, and not on its length. The second set of values has scattering in proportion to the density of states, which in doped crystals missed measurements by more, nearly always falling short, and sometimes had the wrong sign.", "The highest power factor is sought among the dopings of 10¹⁷ to 10²¹ per cm³ that give the coefficient the carriers' own sign, and leave the Fermi level within 0.5 eV of the gap.", "Doping only moves the Fermi level in the static crystal's bands, which is crude at 10²¹ per cm³. Phonon drag and polarons are left out, and whether the crystal can be so doped or so heated isn't calculated.", "The remaining notes are on the crystal's structure and ground state.", "The gap in r²SCAN+rVV10 is typically 20 to 30% too narrow, by our tests."], "structure": {"cell": {"a": 5.425, "c": 20.283}, "sites": [["Zr", "6c", 0, 0, 0.1677], ["Sn", "6c", 0, 0, 0.392], ["O", "18f", 0.0017, 0.3425, 0.5542]], "relaxed_in": "r²SCAN+rVV10", "starting_structure": "a calculated one from the Alexandria database"}, "values": {"net_doping_per_cm3": [1e+18, 1e+19, 1e+20, 1e+21], "seebeck_coefficient_microvolt_per_K": {"300 K": [427, 235, 82, 19], "600 K": [520, 324, 145, 38], "900 K": [575, 378, 191, 57]}, "seebeck_coefficient_with_scattering_by_density_of_states_microvolt_per_K": {"300 K": [375, 188, 50, -4], "600 K": [465, 270, 98, -6], "900 K": [517, 320, 136, -2]}, "seebeck_coefficient_by_axis_microvolt_per_K": {"a": {"300 K": [428, 235, 82, 22], "600 K": [520, 324, 145, 43], "900 K": [576, 379, 192, 65]}, "c": {"300 K": [427, 235, 81, 13], "600 K": [519, 323, 144, 18], "900 K": [572, 374, 186, 26]}}, "conductivity_over_relaxation_time_1e18_per_ohm_m_s": {"300 K": [0.046, 0.46, 4.3, 30], "600 K": [0.043, 0.43, 4.1, 28], "900 K": [0.04, 0.4, 3.9, 27]}, "conductivity_over_relaxation_time_by_axis_1e18_per_ohm_m_s": {"a": {"300 K": [0.052, 0.52, 4.9, 34], "600 K": [0.049, 0.49, 4.7, 33], "900 K": [0.046, 0.46, 4.4, 32]}, "c": {"300 K": [0.034, 0.33, 3.1, 20], "600 K": [0.032, 0.31, 3.0, 19], "900 K": [0.029, 0.29, 2.8, 17]}}, "fermi_level_below_the_valence_band_top_eV": {"300 K": [-0.06, 0.0, 0.12, 0.48], "600 K": [-0.18, -0.06, 0.1, 0.47], "900 K": [-0.33, -0.14, 0.07, 0.45]}, "conductivity_mass_in_electron_masses": {"300 K": [0.61, 0.61, 0.66, 0.95], "600 K": [0.65, 0.65, 0.69, 0.99], "900 K": [0.7, 0.7, 0.73, 1.1]}, "seebeck_mass_in_electron_masses": {"300 K": [0.6, 0.6, 0.62, 0.65], "600 K": [0.61, 0.61, 0.63, 0.63], "900 K": [0.63, 0.63, 0.64, 0.64]}, "highest_power_factor_over_relaxation_time_1e10_W_per_m_K2_s": {"300 K": 3.2, "600 K": 8.6, "900 K": 15}, "doping_at_that_power_factor_per_cm3": {"300 K": 4e+19, "600 K": 1e+20, "900 K": 2e+20}, "seebeck_coefficient_at_that_power_factor_microvolt_per_K": {"300 K": 136, "600 K": 135, "900 K": 145}, "gap_of_these_bands_eV": 2.38}, "ground_state": {"method": "r²SCAN+rVV10", "program": "dft", "energy_above_hull_meV_per_atom": 165, "magnetic_order": "none"}, "notes_on_the_results": {"notes": ["The bands have a gap of 2.38 eV, against a gap of 2.40 eV without spin–orbit coupling.", "Within 0.3 eV of their top, the valence bands have maxima at Γ (one valley)."]}, "run_times": {"this_property": ["r²SCAN single point, 2 runs (10 atoms): 5 s (245 k-points) and 7 s (81 k-points) on 4 vCPUs (AMD EPYC).", "r²SCAN single point with band energies, 3 runs (10 atoms, 81 k-points): from 4 s (bands at 15 k-points) to 12 s (bands at 41 k-points) on 4 vCPUs, summing to 25 s.", "r²SCAN+SOC single point with band energies, 3 runs (10 atoms, 81 k-points): from 10 s (bands at 43 k-points) to 27 s (bands at 217 k-points) on 16 vCPUs (AMD EPYC), summing to 58 s.", "BoltzTraP2, band interpolation and Boltzmann transport (10 atoms, 6 bands, 350 irreducible k-points): 6 s on 4 vCPUs (AMD EPYC).", "BoltzTraP2, band interpolation and search for valleys (10 atoms, 6 bands, 350 irreducible k-points): 4 s on 4 vCPUs (AMD EPYC).", "Together these used 19 vCPU-minutes."]}}